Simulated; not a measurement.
{"formula": "Ba4Ir3O10", "space_group": "P2_1/c", "property": "effective masses", "method": {"name": "HSE06 without spin–orbit coupling or phonons, as the bare bands' conductivity masses, averaged over each edge's carriers at 300 K", "program": "dft"}, "notes": ["Spin–orbit coupling on its heavy atoms can change the masses markedly.", "Coordinates of k are in the reciprocal axes of the conventional cell.", "The remaining notes are on the crystal's structure and ground state.", "Without a U, r²SCAN can turn an insulating oxide or halide with moments into a metal.", "r²SCAN can give a metal moments that are too large, or that the real one lacks, and can choose the wrong order."], "caution": "Some of these results are doubtful; see the notes after them.", "structure": {"cell": {"a": 7.274, "b": 13.117, "c": 5.786, "beta": 112.56}, "sites": [["Ba", "4e", 0.0833, 0.1374, 0.5354], ["Ba", "4e", 0.4843, 0.1103, 0.2381], ["Ir", "2a", 0, 0, 0], ["Ir", "4e", 0.2412, 0.6499, 0.6332], ["O", "4e", 0.0741, 0.151, 0.0224], ["O", "4e", 0.2224, 0.5256, 0.8393], ["O", "4e", 0.2114, 0.5416, 0.3662], ["O", "4e", 0.2367, 0.7273, 0.9318], ["O", "4e", 0.4695, 0.1491, 0.7296]], "relaxed_in": "r²SCAN", "starting_structure": "a measured one from the Crystallography Open Database"}, "values": {"electron_mass_mₑ": 3.6, "electron_mass_in_the_lightest_direction_mₑ": 1.6, "electron_mass_in_the_heaviest_direction_mₑ": 24, "electron_density_of_states_mass_mₑ": 4.4, "effective_density_of_conduction_states_at_300_K_per_cm3": 2.3e+20, "hole_mass_mₑ": 2.2, "hole_mass_in_the_lightest_direction_mₑ": 0.96, "hole_mass_in_the_heaviest_direction_mₑ": 39, "hole_density_of_states_mass_mₑ": 2.1, "effective_density_of_valence_states_at_300_K_per_cm3": 7.9e+19}, "ground_state": {"method": "r²SCAN", "program": "dft", "energy_above_hull_meV_per_atom": 0, "magnetic_order": "ferromagnetic", "kind_of_order_is_decided_in_this_method": false}, "notes_on_the_results": {"notes": ["Electrons at 300 K, from the DFT code's levels in HSE06, without spin–orbit coupling, which isn't set up here for magnets. The sums are on a k-mesh of 720 points, which is filled where there are carriers. HSE06's levels were found at 293 distinct points, and give a gap of 0.68 eV. The electrons lie in one valley at the zone-boundary point k = (0, 0, 0.5).", "Over all their valleys, the conductivity mass is 1.62 mₑ at 26° from the normal to the bc plane, 5.99 at 26° from c and 23.8 along b, with a harmonic mean of 3.63. The density-of-states mass is 4.37 mₑ, and so the complexity factor is 1.3, which is that mass over the conductivity mass's harmonic mean in all three directions, both unrounded, to the power 3/2. Somewhere among the calculated states within 0.1 eV of the edge, the band meets the next of its spin.", "The electrons' edge is of the minority spin. The density-of-states mass is that of one band with both spins which would hold as many carriers. The masses are averaged over any magnetic domains, with the moments held in their order, which a real crystal may have lost at 300 K.", "Holes at 300 K, from the DFT code's levels in HSE06, without spin–orbit coupling, which isn't set up here for magnets. The sums are on a k-mesh of 640 points, which is filled where there are carriers. HSE06's levels were found at 229 distinct points, and give a gap of 0.68 eV. The holes lie in one valley at the zone-boundary point k = (0.5, 0, 0).", "Over all their valleys, the conductivity mass is 0.96 mₑ along b, 3.26 along c and 38.8 normal to the bc plane, with a harmonic mean of 2.18. The density-of-states mass is 2.15 mₑ, and so the complexity factor is 1.0, which is that mass over the conductivity mass's harmonic mean in all three directions, both unrounded, to the power 3/2. Among the calculated states within 0.1 eV of the edge, the next band of its spin lies at least 0.14 eV lower at the same wavevector.", "The holes' edge is of the minority spin. The density-of-states mass is that of one band with both spins which would hold as many carriers. The masses are averaged over any magnetic domains, with the moments held in their order, which a real crystal may have lost at 300 K.", "HSE06 can hold up moments and open a false gap in a compound of a 4d or 5d metal that is really a metal, as many ruthenates and molybdates are.", "Real carriers in bands so narrow often hop as small polarons, which are left out.", "The remaining notes are on the crystal's structure and ground state.", "The magnetic order is undecided, since the lowest states are too close to rank with confidence.", "Spin–orbit coupling takes the ground state's density of states at the Fermi level from 0.24 to 0.36 per eV per atom.", "Spin–orbit coupling takes the ground state's largest spin moment from 0.21 to 0.08 μB."], "on_the_method": {"known_error": "We have no test on magnets or on bands so narrow or on so narrow a gap, and in our tests on 15 crystals without moments and with gaps over 1 eV, HSE06's electron masses were typically 10% from the measured ones, while holes' are less sure."}}, "run_times": {"this_property": ["HSE06 single point with band energies, 77 runs (34 atoms, 40 k-points, spin-polarised): from 14 min to 58 min (both of those: bands at 8 k-points) on 32 vCPUs, summing to 42 h.", "PBEsol+U single point, 6 runs (34 atoms, 6 k-points, spin-polarised): 43 to 57 s each on 4 vCPUs (Intel Xeon), summing to 4.9 min.", "PBEsol+U search for the lowest filling of the orbitals (34 atoms, 6 k-points, spin-polarised, light settings): 4.4 min on 4 vCPUs (Intel Xeon).", "Together these used 1334 vCPU-hours."]}}